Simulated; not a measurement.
{"formula": "TlTaS3", "space_group": "Pnma", "property": "the gap in a hybrid whose share of exact exchange follows the crystal's screening", "method": {"name": "a dielectric-dependent hybrid, starting from the crystal as relaxed in r²SCAN", "program": "dft", "run_in": "DD-r²SCANH with spin–orbit coupling", "in_general": "DD-r²SCANH is r²SCAN with a share 1/ε∞ of exact exchange at every range. Elements beyond Ni bring spin–orbit coupling, except beside some lanthanides. Zero-point motion, narrowing wide gaps by up to 1 eV, is omitted. Allowing for both, over 39 solids (Riemelmoser et al., 2026, Nat. Commun. 17, 8323) its mean error was 0.1 eV for gaps under 4.5 eV and 0.4 above. HSE06 rivals it only below 2 eV. The DFT code gives the permittivity and the levels, and our own scripts find the band edges among them.", "caveats": ["This hybrid has no fitted number, but its authors chose r²SCAN as its base by agreement with measured band gaps, and this crystal may have been among those compared."]}, "notes": ["The DFT code calculated the crystal as relaxed in r²SCAN, with no atom moved, in the dielectric-dependent hybrid DD-r²SCANH, which here is r²SCAN with 10.7% exact exchange at every range."], "caution": "Some of these results are doubtful; see the notes after them.", "structure": {"cell": {"a": 9.34, "b": 3.519, "c": 14.456}, "sites": [["Tl", "4c", 0.0253, 0.25, 0.1726], ["Ta", "4c", 0.3389, 0.25, 0.9305], ["S", "4c", 0.2461, 0.25, 0.7875], ["S", "4c", 0.3082, 0.25, 0.5], ["S", "4c", 0.479, 0.25, 0.0982]], "relaxed_in": "r²SCAN", "starting_structure": "a measured one from the Crystallography Open Database"}, "values": {"band_gap_by_DD-r²SCANH_in_eV": 1.22, "excess_of_the_least_direct_gap_over_the_band_gap_by_DD-r²SCANH_in_eV": 0.02, "electronic_permittivity_by_r²SCAN": 9.33}, "notes_on_the_results": {"notes": ["That share is the inverse of the electronic permittivity, which by perturbation theory in r²SCAN is 9.33, the mean of the principal values 7.55, 8.00 and 12.43. One share is a rough description of screening that differs so much by direction.", "Band gap in DD-r²SCANH, with spin–orbit coupling: 1.22 eV, indirect, from a point near k = (0.08, 0, 0) to a point near k = (0.25, 0, 0). At their nearest, the two edges' k-points lie 0.11 Å⁻¹ apart. The least direct gap is 1.24 eV, at a point near k = (0.17, 0, 0). Without the coupling the band gap is the same. The change that the coupling makes was found on a coarser k-mesh. Here k is in the reciprocal axes of the conventional cell."]}, "run_times": {"this_calculation": ["r²SCAN DFPT permittivity and Born charges with their ground state (20 atoms, 84 k-points, 384-point k-mesh for the density and further k-points of its own for the field's response): 3.4 min on 16 vCPUs (AMD EPYC).", "r²SCAN-based global hybrid single point, 2 runs (20 atoms, 32 k-points): 46 to 73 s each on 32 vCPUs (AMD EPYC).", "r²SCAN-based global hybrid single point (20 atoms, 10 k-points): 42 s on 16 vCPUs (Intel Xeon).", "r²SCAN-based global hybrid single point with band energies (20 atoms, 32 k-points, bands at 5 k-points): 2.0 min on 32 vCPUs (AMD EPYC).", "r²SCAN-based global hybrid single point with band energies (20 atoms, 10 k-points, bands at 5 k-points): 69 s on 16 vCPUs (AMD EPYC).", "r²SCAN+SOC single point with band energies (20 atoms, 36 k-points, with a search for the band edges over many further k-points): 18 s on 16 vCPUs (AMD EPYC).", "r²SCAN-based global hybrid+SOC single point with band energies (20 atoms, 10 k-points, bands at 3 k-points): 5.9 min on 32 vCPUs (AMD EPYC).", "Together these used 6.7 vCPU-hours."]}}